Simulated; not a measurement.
{"formula": "Zr2CI2", "space_group": "P-3m1", "property": "band gap", "method": {"name": "HSE06, without phonons or spin–orbit coupling, but for the values that name the coupling", "program": "dft", "known_error": "In our tests HSE06 closed several narrow gaps, of up to 0.3 eV, and an optical one of 0.75 eV. A zero can also be false where the real crystal has a lower symmetry."}, "notes": ["The calculation keeps the crystal's symmetry, so it could miss a gap that needs orbitals or charges to order, or atoms to pair."], "structure": {"cell": {"a": 3.623, "c": 10.083}, "sites": [["Zr", "2d", "1/3", "2/3", 0.1136], ["C", "1a", 0, 0, 0], ["I", "2d", "1/3", "2/3", 0.6762]], "relaxed_in": "r²SCAN+rVV10", "starting_structure": "a calculated one from the Alexandria database"}, "values": {"band_gap_eV": 0.0, "band_gap_with_spin_orbit_eV": 0.0}, "ground_state": {"method": "r²SCAN+rVV10", "program": "dft", "energy_above_hull_meV_per_atom": 0, "band_gap_eV": 0.0, "band_gap_with_spin_orbit_eV": 0.0, "magnetic_order": "none"}, "notes_on_the_results": {"notes": ["When HSE06 is made self-consistent with spin–orbit coupling, any gap is still under 0.05 eV."]}, "run_times": {"this_property": ["HSE06 single point with band energies (5 atoms, 144 k-points, bands at 5 k-points): 21 s on 16 vCPUs (Intel Xeon).", "HSE06+SOC single point with band energies (5 atoms, 144 k-points, bands at 2 k-points): 2.9 min on 16 vCPUs (Intel Xeon).", "Together these used 52 vCPU-minutes."]}}